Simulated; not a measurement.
{"formula": "BaGa4Sb2O12", "space_group": "I4/m", "property": "Mössbauer parameters", "of": {"nucleus": "121Sb"}, "method": {"name": "r²SCAN", "program": "dft", "known_error": "In our tests its isomer shifts missed 16 measured ones by 0.5 mm/s on average, and its quadrupole couplings missed 83 measured ones of various elements, three of them Sb's, by 10% in the median."}, "notes": ["The parameters are for atoms at rest. Velocities are for the γ ray of 37.13 keV. The coupling is eQVzz, for the ground level's tabulated quadrupole moment Q of −543 mb (Stone, IAEA, INDC(NDS)-0833, 2021).", "The isomer shift is against InSb, from the density at the nucleus by a straight line that is fitted to the measured shifts of 16 sites. In our tests that line put InSb itself at +0.47 mm/s, and not at zero. How well it ranks similar crystals hasn't been tested.", "Spin–orbit coupling is left out, which can move the gradients at and beside Sb. In our tests it moved some heavy elements' by next to nothing, and Bi's in Bi₂Se₃ by over half.", "The remaining notes are on the crystal's structure and ground state.", "The gap in r²SCAN is typically 20 to 30% too narrow, by our tests."], "structure": {"cell": {"a": 10.071, "c": 9.047}, "sites": [["Ba", "4e", 0, 0, 0.2174], ["Ga", "16i", 0.1496, 0.3361, 0.1656], ["Sb", "8h", 0.166, 0.6511, 0], ["O", "8h", 0.1516, 0.197, 0], ["O", "8h", 0.1592, 0.4576, 0], ["O", "16i", 0.0411, 0.6695, 0.168], ["O", "16i", 0.1533, 0.2012, 0.3351]], "relaxed_in": "r²SCAN", "starting_structure": "a guess, made by putting other elements into another crystal's structure, and relaxing or resizing it with learned potentials"}, "values": {"sites": {"Sb": {"isomer_shift_mm_per_s": 8.03, "quadrupole_coupling_mm_per_s": -2.14, "Vzz_1e21_V_per_m2": 4.87, "asymmetry": 0.12, "Vzz_axis": "at right angles to c"}}}, "ground_state": {"method": "r²SCAN", "program": "dft", "energy_above_hull_meV_per_atom": 0, "magnetic_order": "none"}, "notes_on_the_results": {"notes": ["By Löwdin's projections, Sb's valence shell holds 0.97 s and 1.74 p electrons, of which the p orbital along the axis of Vzz holds 0.58 electrons, and the two across it 0.58 each on average. These counts move charge from anions to cations, so they compare only between sites with like neighbours, and to about 0.03 electron. In our tests an imbalance of under 0.2 electron followed the gradient poorly. In a few test crystals an s electron was worth about −19 mm/s of shift, and a p electron +1."]}, "run_times": {"this_property": ["r²SCAN single point with electric field gradients (38 atoms, 96 k-points): 13 s on 16 vCPUs (AMD EPYC).", "r²SCAN single point (38 atoms, 96 k-points): 24 s on 16 vCPUs (AMD EPYC).", "Together these used 9.9 vCPU-minutes."]}}